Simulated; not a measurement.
{"formula": "InBrF2", "space_group": "C2/m", "property": "electric field gradients and quadrupole couplings", "method": {"name": "r²SCAN+rVV10", "program": "dft", "known_error": "In our tests on 74 crystals, 83 quadrupole couplings of various elements lay typically 10% from the measured ones, and within 25% four times in five, though small ones can be far off."}, "notes": ["The gradients are for atoms at rest. Vzz is the tensor's principal value of largest size. A coupling is the size of eQVzz/h, for the isotope's tabulated quadrupole moment Q (Stone, IAEA, INDC(NDS)-0833, 2021).", "Spin–orbit coupling is left out, which can move the gradients at and beside In. In our tests it moved some heavy elements' by next to nothing, and Bi's in Bi₂Se₃ by over half.", "The remaining notes are on the crystal's structure and ground state.", "The gap of a halide in r²SCAN+rVV10 is typically 25 to 35% too narrow, by our tests."], "caution": "Some of these results are doubtful; see the notes after them.", "values": {"sites": {"In": {"Vzz_1e21_V_per_m2": 3.89, "asymmetry": 0.41, "isotope": "115In", "quadrupole_coupling_size_MHz": 72.7, "highest_NQR_line_MHz": 11.9}, "Br": {"Vzz_1e21_V_per_m2": -29.7, "asymmetry": 0.3, "Vzz_axis": "at 89° to its shortest bond (to In)", "isotope": "79Br", "quadrupole_coupling_size_MHz": 222, "highest_NQR_line_MHz": 113}, "F": {"Vzz_1e21_V_per_m2": 7.9, "asymmetry": 0.92}}}, "structure": {"cell": {"a": 5.504, "b": 11.196, "c": 5.408, "beta": 97.74}, "sites": [["In", "4g", 0, 0.1659, 0], ["Br", "4i", 0.2349, 0, 0.2799], ["F", "8j", 0.2097, 0.2998, 0.2068]], "relaxed_in": "r²SCAN+rVV10", "starting_structure": "a calculated one, made by putting other elements into a structure from the Materials Project or the Crystallography Open Database and relaxing it with the learned potential PET-OMat"}, "ground_state": {"method": "r²SCAN+rVV10", "program": "dft", "energy_above_hull_meV_per_atom": 66, "magnetic_order": "none"}, "notes_on_the_results": {"notes": ["By Löwdin's projections, Br's p orbital along the axis of Vzz holds 1.92 electrons, and the two across it 1.66 each on average. These counts move charge from anions to cations, so they compare only between sites with like neighbours, and to about 0.03 electron. In our tests such counts followed large changes of a gradient, but not always those of about 10%.", "Where the asymmetry is near 1, Vzz's sign and axis say little."]}, "run_times": {"this_property": ["r²SCAN+rVV10 single point with electric field gradients (8 atoms, 256 k-points): 18 s on 4 vCPUs (Intel Xeon).", "r²SCAN+rVV10 single point (8 atoms, 256 k-points): 24 s on 4 vCPUs (Intel Xeon).", "Together these used 2.8 vCPU-minutes."]}}